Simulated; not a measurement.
{"formula": "ScTi2InC", "space_group": "P4/mmm", "property": "optical response and colour of a metal", "method": {"name": "r²SCAN", "program": "dft", "known_error": "In our tests on 21 metals, its reflectance near 633 nm missed the measured one by 4 percentage points in the median, but by 19 to 28 in copper, TiN and AuAl₂, and in an earlier test by 38 in VN."}, "notes": ["The spectrum is that of independent particles, without local fields or spin–orbit coupling. The free electrons' damping isn't calculated, but taken as 0.1 eV. The transitions between bands are smeared by 0.1 eV, and their lifetimes, which would smooth peaks and dips, are left out.", "A reflectance is a flat surface's at normal incidence, and the colour is that of its mirror reflection in daylight. They and ε are means over polarisations. The film is free-standing and has that mean ε, and the sunlight is AM1.5G. The sphere is far smaller than the wavelength, and a value for a range is a mean over photon energy.", "These are the figures of the magnetic order that is given, and can change much with that order. The plasma energy and colour can be far off if the moments are false.", "The lowest plasmon is taken as the first energy at which ε₁ rises through zero with an ε₂ under 2, or under 5 if that zero is sharp. The strongest peak of energy loss can lie far higher. Over 8 eV ε₁ often grazes zero, so the plasmon can be many eV wide, and another zero could have counted. Its energy hasn't been tested against measurement."], "caution": "The crystal's structure or ground state is in some doubt; see the notes after the results.", "values": {"unscreened_plasma_energy_of_free_electrons_eV": 2.81, "least_unscreened_plasma_energy_over_polarisations_eV": 2.36, "polarisation_of_plasmon_and_onset": "across c", "lowest_plasmon_eV": 14.57, "interband_onset_eV": null, "reflectance_percent": {"450 nm": 57, "550 nm": 50, "633 nm": 47, "650 nm": 47}, "permittivity_at_633_nm": {"ε1": 14, "ε2": 18}, "interband_ε2": {"0.5 eV": 17, "0.75 eV": 14, "1 eV": 14, "1.25 eV": 13, "1.5 eV": 14, "2 eV": 19, "3 eV": 15, "5 eV": 10}, "colour_CIELAB": {"L*": 76, "a*": -1, "b*": -6, "C*": 6}, "sunlight_absorbed_by_an_opaque_piece_percent": 52, "daylight_through_a_10_nm_film_percent": 20, "width_of_hyperbolic_range_eV": 0.0, "absorption_of_a_small_sphere_in_water_um2_per_um3": {"400 to 700 nm": 11, "700 to 1350 nm": 4.0}, "mean_interband_ε2_from_800_to_2500_nm": 14}, "structure": {"cell": {"a": 4.263, "c": 4.479}, "sites": [["Sc", "1a", 0, 0, 0], ["Ti", "2e", 0, 0.5, 0.5], ["In", "1c", 0.5, 0.5, 0], ["C", "1b", 0, 0, 0.5]], "relaxed_in": "r²SCAN", "starting_structure": "a calculated one from the Alexandria database"}, "ground_state": {"method": "r²SCAN", "program": "dft", "energy_above_hull_meV_per_atom": 32, "magnetic_order": "antiferromagnetic"}, "notes_on_the_results": {"notes": ["The free electrons' plasma energy is 2.81 eV (3.0 across c and 2.4 along c). The plasmon is given for light polarised across c, where the crystal conducts best. That polarisation's ε₁ first rises through zero at 0.58 eV, but with an ε₂ of 18 that is too damped to count as a plasmon. The lowest zero that is sharp, or has little loss, is the plasmon at 14.57 eV.", "Up to 8 eV, the mean ε₂ of the transitions between bands has a local peak of 26 at 2.6 eV. For light polarised across c, the ε₂ of the transitions between bands is already over 1 at 0.3 eV, the lowest energy that is looked at, so no onset is given. A clear window, in which it stays under 1 just above the plasmon, is looked for only where the plasmon lies under 5 eV.", "At 633 nm, depending on the polarisation, it reflects 44% across c and 52% along c, a contrast of 8 points.", "The absorption of a small sphere of it in water has no strong, clear peak between 0.5 and 5 eV, but rises to 46 μm² per μm³ by 5 eV. The sphere's plasmon needs ε₁ near −3.5 and a small ε₂.", "From 4.19 eV to 4.94 eV, ε₁ is negative for one polarisation and positive for another, and that is the widest of several such stretches. But to count as hyperbolic it has to be larger in size than ε₂ in both, and no such range is 0.05 eV wide. Within that stretch it comes nearest at 4.56 eV, where ε is 2.0 + 9.8i across c and −2.3 + 9.0i along c.", "The remaining notes are on the crystal's structure and ground state.", "Only some starts reach its moments, and DFT often gives such a metal moments that the real one lacks, so this one's may not be real."]}, "run_times": {"this_property": ["r²SCAN single point with independent-particle optics (10 atoms, 512 k-points, 133 bands, k·p interpolation between the k-points, spin-polarised): 3.0 min on 4 vCPUs (AMD EPYC)."]}}